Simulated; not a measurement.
{"material": "amorphous Si₈₇Zr₁₃ oxynitride with 44% N", "family": "silicate glasses and oxynitrides", "design": {"base": "Si", "second": "Zr", "second_percent": 13, "third": null, "third_percent": 0, "fourth": null, "fourth_percent": 0, "nitrogen": 44}, "nominal_atomic_percent": {"N": 27.33, "O": 34.78, "Si": 32.96, "Zr": 4.93}, "method": "One cell of this glass, which learned potentials quenched from the melt and DFT then relaxed. One cell's values scatter about the glass's. Springs kept the hot anions from pairing. So fast a quench leaves more disorder than a real glass has, and the composition may really crystallise or unmix. VASP then calculated the cells in r²SCAN+rVV10 at one k-point, without spin. A cell counts as relaxed if no force is over 0.15 eV/Å. A learned potential proposes how the ions follow a strain or a field, and directions in which it slides are pinned. That can leave one cell's modulus a fifth too high. The moduli are Voigt's averages, an upper bound. Neighbours are counted within 1.32 times the cation's usual distance to its three nearest anions, and their means are over the cations. The mean bond length averages each kind of bond's median. The formation energy is from the elements' crystals and molecules, whose runs had their own cutoff and k-meshes, with no correction. The electrons' responses are plain r²SCAN's. The spectrum is of independent electrons on a finer mesh, with the empty bands raised by HSE06's shift. Tauc's line is fitted where α is 30,000 to 200,000 per cm, and no gap is given where it ends well below the cells' lowest transitions. The index is at 633 nm, from ε∞ in a finite field, with that spectrum's dispersion.", "check_against_measurements": {"summary": "Against measurements on dense films and bulk glasses of oxides and oxynitrides, this method's mean error, and its root-mean-square error in a change, were: density 1% low and 5% (45 cases); Young's modulus 18% low and 21% (29 cases); index 1% high and 3% (34 cases); dielectric constant κ 3% low and 37% (76 cases); Tauc gap 13% low and 23% (31 cases, and 1 with no value). Over amorphous materials of all sorts, they were 1% high and 2% for 50 bond lengths, and 1% high and 13% for 53 coordination numbers. No formation energy or thermal conductivity was compared.", "properties": {"density": {"bar": "met", "least_change_taken_as_resolved": "12%"}, "Young's modulus": {"bar": "missed, with an error in a change of 21% (23% among films), against a bar of 11% and 64% for predicting no change", "least_change_taken_as_resolved": "26%"}, "refractive index": {"bar": "missed, with an error in a change of 4.1% among films, against a bar of 3.5% and 19% for predicting no change", "least_change_taken_as_resolved": "7%"}, "dielectric constant κ": {"bar": "missed, with an error in a change of 37% (45% among films), against a bar of 15% and 90% for predicting no change", "least_change_taken_as_resolved": "45%"}, "Tauc gap": {"bar": "missed, with an error in a change of 23%, against a bar of 9% and 39% for predicting no change", "least_change_taken_as_resolved": "26%"}, "mean bond length": {"bar": "missed, with an error in a change of 2.7% among films, against a bar of 2% and 22% for predicting no change", "least_change_taken_as_resolved": "4%"}, "mean coordination number": {"bar": "missed, with an error in a change of 13% (15% among films), against a bar of 10% and 69% for predicting no change", "least_change_taken_as_resolved": "17%"}}}, "atoms_in_the_cell": {"N": 28, "O": 36, "Si": 34, "Zr": 5}, "density_g_per_cm3": 3.144, "youngs_modulus_gpa": 155.931, "mean_coordination": 4.205, "mean_bond_length_angstrom": 1.768, "formation_energy_ev_per_atom": -2.142, "static_dielectric_constant": 7.787, "refractive_index": 1.85, "bulk_modulus_gpa": 107.954, "shear_modulus_gpa": 61.914, "electronic_dielectric_constant": 3.328, "hse06_gap_between_levels_at_gamma_ev": 3.889, "failures": [], "structure_from_the_learned_potential": {"cubic_cell_side_angstrom": 10.812, "positions_angstrom": {"N": [[1.617, 2.95, 8.167], [2.182, 10.586, 1.438], [6.26, 4.385, 7.208], [8.155, 1.428, 0.63], [6.045, 4.649, 9.816], [0.526, 5.526, 8.016], [0.372, 3.932, 4.016], [3.133, 7.439, 5.575], [7.925, 7.479, 5.449], [1.32, 8.58, 7.992], [2.059, 4.891, 5.954], [10.006, 3.225, 6.868], [1.304, 6.544, 3.735], [5.816, 2.75, 4.771], [2.69, 2.499, 1.93], [7.96, 2.068, 3.198], [5.679, 3.03, 1.503], [6.68, 9.544, 7.236], [2.421, 2.083, 4.971], [4.65, 8.857, 1.377], [1.649, 10.015, 5.574], [10.563, 1.142, 4.544], [2.944, 8.956, 3.426], [4.373, 6.912, 9.986], [9.399, 5.992, 3.252], [3.477, 4.661, 0.448], [7.185, 2.293, 8.866], [8.656, 4.927, 8.614]], "O": [[7.591, 4.745, 4.746], [8.268, 1.256, 5.655], [1.975, 1.756, 10.394], [6.15, 6.515, 1.861], [1.428, 8.01, 1.434], [8.784, 10.196, 3.793], [0.91, 9.729, 10.17], [6.198, 8.746, 9.92], [5.424, 1.119, 6.985], [4.305, 9.8, 5.83], [9.88, 7.44, 8.868], [2.557, 0.319, 8.384], [5.505, 7.27, 6.635], [5.626, 0.236, 9.354], [3.55, 6.642, 2.326], [4.232, 2.378, 8.976], [0.541, 0.955, 6.972], [6.271, 0.099, 4.733], [9.653, 5.461, 5.905], [3.021, 4.292, 3.487], [8.169, 4.048, 1.306], [7.304, 7.138, 8.25], [3.179, 5.193, 8.526], [1.042, 4.948, 1.702], [9.904, 1.754, 9.158], [4.366, 0.4, 2.88], [5.335, 7.715, 3.966], [3.485, 9.295, 9.767], [1.616, 6.698, 10.01], [0.48, 7.488, 5.938], [9.882, 9.729, 6.251], [0.184, 1.573, 1.516], [8.181, 10.568, 9.29], [8.361, 6.742, 10.751], [10.252, 9.7, 1.484], [4.981, 5.314, 5.081]], "Si": [[4.684, 8.502, 10.495], [7.085, 7.935, 6.747], [7.167, 3.975, 8.613], [1.737, 1.4, 1.139], [5.613, 1.605, 8.518], [1.936, 3.702, 4.676], [6.733, 9.927, 8.952], [9.881, 4.819, 7.388], [8.408, 1.331, 9.757], [0.656, 7.105, 8.712], [4.719, 6.897, 5.221], [0.93, 9.494, 0.959], [1.872, 4.545, 7.635], [4.968, 7.468, 2.382], [0.553, 9.037, 6.48], [1.229, 0.908, 5.439], [7.394, 2.624, 1.614], [2.237, 7.539, 2.746], [2.095, 9.713, 9.06], [9.367, 0.016, 5.131], [3.028, 9.145, 5.108], [0.216, 5.38, 3.117], [3.038, 5.922, 10.119], [1.697, 6.529, 5.389], [2.49, 4.153, 1.842], [7.011, 1.54, 4.533], [3.572, 9.984, 2.206], [2.662, 1.842, 8.969], [8.557, 6.558, 9.186], [8.613, 6.131, 4.843], [5.119, 4.046, 0.311], [5.687, 10.532, 6.198], [6.167, 4.242, 5.491], [0.03, 2.179, 7.88]], "Zr": [[4.126, 2.242, 3.442], [5.242, 5.949, 8.331], [9.438, 0.565, 2.209], [8.013, 5.915, 1.658], [9.525, 3.041, 4.796]]}}, "structure_relaxed_by_dft": {"cubic_cell_side_angstrom": 10.792, "positions_angstrom": {"N": [[1.626, 2.945, 8.159], [2.157, 10.556, 1.444], [6.248, 4.37, 7.232], [8.145, 1.432, 0.641], [6.058, 4.653, 9.822], [0.537, 5.517, 8.012], [0.386, 3.898, 4.017], [3.114, 7.423, 5.574], [7.908, 7.484, 5.408], [1.339, 8.564, 7.97], [2.053, 4.878, 5.943], [9.994, 3.217, 6.876], [1.272, 6.523, 3.735], [5.805, 2.744, 4.78], [2.678, 2.499, 1.927], [7.94, 2.096, 3.194], [5.66, 3.027, 1.519], [6.669, 9.531, 7.219], [2.443, 2.076, 4.978], [4.641, 8.819, 1.368], [1.636, 9.995, 5.556], [10.549, 1.165, 4.548], [2.931, 8.92, 3.412], [4.377, 6.888, 9.967], [9.358, 5.915, 3.259], [3.466, 4.645, 0.441], [7.193, 2.283, 8.863], [8.655, 4.933, 8.626]], "O": [[7.566, 4.729, 4.785], [8.259, 1.285, 5.656], [2.016, 1.72, 10.36], [6.049, 6.393, 1.793], [1.356, 8.003, 1.43], [8.774, 10.196, 3.799], [0.909, 9.745, 10.126], [6.199, 8.723, 9.898], [5.424, 1.119, 6.971], [4.307, 9.772, 5.796], [9.879, 7.441, 8.853], [2.59, 0.315, 8.334], [5.502, 7.263, 6.612], [5.625, 0.237, 9.342], [3.472, 6.616, 2.26], [4.242, 2.39, 8.936], [0.548, 0.947, 6.971], [6.278, 0.099, 4.717], [9.634, 5.435, 5.9], [3.034, 4.28, 3.467], [8.127, 4.06, 1.268], [7.312, 7.134, 8.222], [3.187, 5.188, 8.505], [1.018, 4.932, 1.694], [9.907, 1.736, 9.167], [4.359, 0.398, 2.846], [5.303, 7.624, 3.923], [3.484, 9.279, 9.751], [1.625, 6.694, 9.998], [0.457, 7.478, 5.936], [9.852, 9.732, 6.268], [0.187, 1.585, 1.484], [8.181, 10.538, 9.287], [8.335, 6.757, 10.744], [10.185, 9.708, 1.431], [4.939, 5.28, 5.118]], "Si": [[4.683, 8.475, 10.468], [7.079, 7.925, 6.723], [7.171, 3.969, 8.633], [1.744, 1.396, 1.124], [5.623, 1.609, 8.502], [1.957, 3.683, 4.669], [6.733, 9.907, 8.933], [9.871, 4.808, 7.397], [8.407, 1.321, 9.752], [0.675, 7.097, 8.693], [4.688, 6.866, 5.214], [0.896, 9.489, 0.934], [1.88, 4.535, 7.62], [4.911, 7.403, 2.343], [0.544, 9.028, 6.475], [1.241, 0.919, 5.434], [7.376, 2.624, 1.611], [2.18, 7.524, 2.733], [2.106, 9.704, 9.026], [9.359, 0.042, 5.139], [3.013, 9.122, 5.095], [0.2, 5.345, 3.117], [3.037, 5.907, 10.103], [1.676, 6.514, 5.388], [2.478, 4.154, 1.83], [7.004, 1.548, 4.53], [3.558, 9.947, 2.192], [2.684, 1.837, 8.928], [8.556, 6.565, 9.179], [8.591, 6.121, 4.843], [5.126, 4.081, 0.338], [5.679, 10.516, 6.179], [6.139, 4.222, 5.523], [0.04, 2.168, 7.883]], "Zr": [[4.168, 2.249, 3.374], [5.252, 5.953, 8.316], [9.434, 0.586, 2.214], [7.966, 5.915, 1.66], [9.498, 3.091, 4.808]]}}, "run_times": ["melt and quench on the learned potential PET-MAD-S 1.6 (with VASP's single points, to correct its pressure), 6 runs (100 to 103 atoms): 3,022 to 6,274 s each on 4 vCPUs (AMD EPYC, Intel Xeon).", "r²SCAN+rVV10 relaxation in VASP, 6 runs (100 to 103 atoms): 251 to 525 s each on 16 vCPUs (AMD EPYC).", "r²SCAN response to a field in VASP, 4 runs (100 to 103 atoms): 1,078 to 1,780 s each on 16 vCPUs (AMD EPYC).", "r²SCAN response to a field in VASP (again, by damped steps, as the Born charges had missed their sum rule) (103 atoms): 2,366 s on 16 vCPUs (AMD EPYC).", "r²SCAN+rVV10 force constants in VASP, 4 runs (100 to 103 atoms): 485 to 649 s each on 16 vCPUs (AMD EPYC, Intel Xeon).", "r²SCAN+rVV10 elastic constants in VASP, 6 runs (100 to 103 atoms): 699 to 1,302 s each on 16 vCPUs (AMD EPYC).", "HSE06 levels in VASP, 4 runs (100 to 103 atoms): 111 to 160 s each on 16 vCPUs (AMD EPYC, Intel Xeon).", "r²SCAN optical spectrum in VASP, 4 runs (100 to 103 atoms): 401 to 679 s each on 16 vCPUs (AMD EPYC)."]}